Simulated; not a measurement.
{"molecule": "AlH(NH2)2", "what": "How diamidohydridoaluminium ionises, takes up an electron and breaks into ions, in the gas", "formula": "H5AlN2", "ligands": {"NH2": "amido"}, "about": "Each species is calculated as one molecule in vacuum, in its lowest form found. Molecules are chosen to fill series, and some have never been made.", "series": ["The ions of MH(NH2)2, in the gas", "The ions of Al(NH2)2X, in the gas", "The ions of AlHX2, in the gas", "The ions of AlH₃₋ₙ(NH2)ₙ, in the gas", "The ions of AlH(NH2)ₙ, in the gas", "Ions by the loss of H from MH(NH2)2, in the gas", "Ions by the loss of X from Al(NH2)2X, in the gas", "Ions by the loss of H from AlHX2, in the gas", "Ions by the loss of H from AlH₃₋ₙ(NH2)ₙ, in the gas", "Ions by the loss of H from AlH(NH2)ₙ, in the gas", "Ions by the loss of NH2 from MH(NH2)2, in the gas", "Ions by the loss of NH2 from Al(NH2)2X, in the gas", "Ions by the loss of X from AlHX2, in the gas", "Ions by the loss of NH2 from AlH₃₋ₙ(NH2)ₙ, in the gas"], "method": {"program": "PySCF 2.15.1, with density fitting. Our own code converges most of its orbitals, by direct minimisation, moves the atoms, and does some of its sums in a faster order.", "structures": "Relaxed in ωB97X-D3(BJ) and def2-TZVP (def2-SVP on C and H past 12 atoms), with core potentials beyond Kr, and with diffuse s and p functions for an anion. Differences of its forces gave the harmonic vibrations. Hirshfeld's charges and spins rest on spherical, spin-restricted Hartree–Fock atoms in their ground configurations, with fractional fillings.", "search": "A neutral's shapes, conformers and spins were searched with the learned potential OrbMol-v2, and then with DFT. Each ion was relaxed in its likely spins, first in def2-SVP, from the neutral's structure, from forms that the potential proposed and, with up to 8 atoms, from stretched and bent ones. It's the lowest form that any start reached, even if its bonds changed. Other isomers weren't searched for, and may lie lower.", "energies": "Differences of single points on those structures, with all electrons and scalar relativity (X2C), in x2c-TZVPPall with diffuse s, p and d functions (on H, x2c-TZVPall with a diffuse s). Each electronic state is the lowest found in ωB97X-D3(BJ), and the other methods start from it. Open shells are unrestricted, and so is a singlet where that was found to lower it. The main method is ωB97M-V, whose VV10 term is added after convergence, and B2GP-PLYP is a double hybrid. Each species has the spin that is lowest in ωB97M-V, unless all three other functionals put another lower. PBE0, and r²SCAN more so, tend to spread a hole or an extra electron too widely, which makes such ions too stable. An anion counts only if it holds its electron, in ωB97M-V and at its own structure, since the energy of one that doesn't depends on the basis.", "CCSD(T)": "On BHandHLYP's determinant of the same state, in x2c-QZVPPall with diffuse s to f functions (on H, x2c-TZVPPall with diffuse s and p). The empty orbitals are cut to the natural ones with fillings over about 10⁻⁴, and MP2 adds the rest. The valence is correlated, with the outer core of groups 1 to 12 and the filled d shell of groups 13 and 14. It isn't extrapolated to a complete basis.", "shared_terms": "Every method's value includes the same spin–orbit shift, from two-component X2C with Boettger's screening, in a split-valence basis, with 30% exact and 70% non-collinear Slater exchange, whose spin part is scaled where a transition metal's spin would otherwise change. In tests that scaling itself lowered a state by up to 0.14 eV (2% of an ionisation energy), and which states had it isn't recorded. The shift can also miss much of a degenerate level's lowering, which matters most in small radicals of heavy metals. Adiabatic values and thresholds are for 0 K, with the same unscaled zero-point energies. Vertical ones have none. An affinity is positive where the anion lies below the neutral.", "neutrals_whose_search_was_refined_in_PBE0-D3(BJ)_in_dft": ["Al(NH2)2", "AlH(NH2)", "NH2"]}, "checks_against_measurements": ["On 58 measured vertical ionisation energies of main-group molecules (all closed-shell, and mostly halides, hydrides and organics), ωB97M-V is off by a mean of 0.14 eV (1.3%), which passes the limit of 3% that was set beforehand, as do its trends. Its mean signed error is -0.7%, and its largest is 0.64 eV. Its differences between related molecules are 8% off, and 123 of the 123 that are clearly not zero have the right sign. The other methods' mean errors are PBE0-D3(BJ) 2.6% on 58, r²SCAN-D4 3.9% on 58, B2GP-PLYP-D3(BJ) 1.5% on 58, CCSD(T) 0.8% on 57.", "On 34 measured adiabatic ionisation energies of main-group molecules (mostly small hydrides, halides and alkyls, and none of Ga, In, Sn or Zn), ωB97M-V is off by a mean of 0.16 eV (1.6%), which passes the limit of 3% that was set beforehand, as do its trends. It had no case like this one, so this counts as unchecked.", "On 16 measured thresholds of dissociative ionisation (of halomethanes, three hydrides and three carbonyls), ωB97M-V is off by a mean of 0.25 eV (2.1%), which passes the limit of 3% that was set beforehand, as do its trends. It had no case like this one, so this counts as unchecked.", "Vertical affinities and the other thresholds have no check of their own."], "check_of_the_search": "120 of these molecules, of up to 25 atoms, were drawn at random and calculated again from other starts, with twice the search. Of 63 main-group ones, 59 kept their ionisation energies and adiabatic affinity within 0.05 eV (about 0.5% of an ionisation energy), and in 1 a value changed by over 0.2 eV or only one search found the ion. Of 57 with a transition metal, 54 kept their ionisation energies and adiabatic affinity within 0.05 eV (about 0.5% of an ionisation energy), and in none a value changed by over 0.2 eV or only one search found the ion.", "check_in_a_second_code": "Psi4 1.11 repeated ωB97M-V's single points for 56 small molecules drawn at random, from its own first guess and with no search for the electronic state. Of 99 adiabatic ionisation energies and affinities, 88 agree within 0.02 eV (about 0.2% of an ionisation energy, or 1% of an affinity), and 9 differ by over 0.1 eV. In 8 of those Psi4's total energies are the higher, as they would be if it stopped in a higher state. The median difference is 0.3 meV. ", "ionisation": {"vertical_ionisation_energy": {"eV": {"ωB97M-V": 9.46, "PBE0-D3(BJ)": 9.09, "r²SCAN-D4": 8.89, "B2GP-PLYP-D3(BJ)": 9.38, "CCSD(T)": 9.57}, "agreement": "They agree on its sign, and span 0.68 eV (7% of ωB97M-V's).", "of_which_eV": {"spin–orbit": 0.0}}, "adiabatic_ionisation_energy": {"eV": {"ωB97M-V": 9.19, "PBE0-D3(BJ)": 8.98, "r²SCAN-D4": 8.83, "B2GP-PLYP-D3(BJ)": 9.17, "CCSD(T)": 9.25}, "agreement": "They agree on its sign, and span 0.42 eV (5% of ωB97M-V's).", "of_which_eV": {"zero-point": -0.02, "spin–orbit": 0.0}}, "the_ion's_relaxation_from_the_neutral's_structure_in_ωB97M-V_eV": -0.24, "the_orbital_that_is_emptied_in_ωB97M-V": {"percent_on": {"N 2p": 99}, "rms_radius_Å": 1.9, "without_that_electron_it_is_a": "doublet"}}, "attachment": {"notes": ["At the neutral's structure, AlH(NH2)2⁻ isn't bound in these calculations, so no vertical affinity is given.", "No form of AlH(NH2)2⁻ was found that holds its electron and lies less than 1 eV above AlH(NH2)2, in ωB97X-D3(BJ) and without zero-point energy."]}, "breaking": {"a_threshold_is": "The least energy that an electron has to bring, for two parts at rest in their lowest forms. An ion can appear later than that, since no barrier or rate of breaking is calculated, and attachment happens only at the molecule's resonances, which aren't calculated either. A negative threshold means that the step gives out energy. To break a bond into neutrals or an ion pair, an electron usually has to excite the molecule first, which can take several eV more than the energy given. Only the breaks that are listed were calculated, and another, such as one within a ligand or the loss of H2 or HX, may need less.", "breaks": [{"parts": [{"species": "Al(NH2)2", "name": "diamidoaluminium", "spins": {"Al(NH2)2": "doublet", "Al(NH2)2⁺": "singlet", "Al(NH2)2⁻": "singlet"}, "in_ωB97M-V_eV": {"adiabatic ionisation energy": 6.47, "adiabatic electron affinity": 1.12}}, {"species": "H", "name": "hydrogen atom", "spins": {"H": "doublet", "H⁺": "singlet", "H⁻": "singlet"}, "in_ωB97M-V_eV": {"adiabatic ionisation energy": 13.45, "adiabatic electron affinity": 0.76}}], "thresholds": [{"bond dissociation energy at 0 K": "AlH(NH2)2 → Al(NH2)2 + H", "eV": {"ωB97M-V": 3.82, "PBE0-D3(BJ)": 3.51, "r²SCAN-D4": 3.54, "B2GP-PLYP-D3(BJ)": 3.64, "CCSD(T)": 3.73}, "agreement": "They agree on its sign, and span 0.31 eV (8% of ωB97M-V's).", "of_which_eV": {"zero-point": -0.22, "spin–orbit": 0.0}}, {"dissociative ionisation": "e⁻ + AlH(NH2)2 → Al(NH2)2⁺ + H + 2 e⁻", "eV": {"ωB97M-V": 10.3, "PBE0-D3(BJ)": 10.23, "r²SCAN-D4": 10.31, "B2GP-PLYP-D3(BJ)": 10.25, "CCSD(T)": 10.38}, "agreement": "They agree on its sign, and span 0.15 eV (1% of ωB97M-V's).", "of_which_eV": {"zero-point": -0.19, "spin–orbit": 0.0}, "dissociation_energy_of_AlH(NH2)2⁺_into_these_in_ωB97M-V_eV": 1.1}, {"dissociative ionisation": "e⁻ + AlH(NH2)2 → Al(NH2)2 + H⁺ + 2 e⁻", "eV": {"ωB97M-V": 17.28, "PBE0-D3(BJ)": 17.15, "r²SCAN-D4": 17.15, "B2GP-PLYP-D3(BJ)": 17.22, "CCSD(T)": 17.33}, "agreement": "They agree on its sign, and span 0.18 eV (1% of ωB97M-V's).", "of_which_eV": {"zero-point": -0.22, "spin–orbit": 0.0}, "dissociation_energy_of_AlH(NH2)2⁺_into_these_in_ωB97M-V_eV": 8.08}, {"dissociative attachment": "e⁻ + AlH(NH2)2 → Al(NH2)2⁻ + H", "eV": {"ωB97M-V": 2.7, "PBE0-D3(BJ)": 2.57, "r²SCAN-D4": 2.67, "B2GP-PLYP-D3(BJ)": 2.69, "CCSD(T)": 2.64}, "agreement": "They agree on its sign, and span 0.13 eV (5% of ωB97M-V's).", "of_which_eV": {"zero-point": -0.27, "spin–orbit": 0.0}}, {"dissociative attachment": "e⁻ + AlH(NH2)2 → Al(NH2)2 + H⁻", "eV": {"ωB97M-V": 3.06, "PBE0-D3(BJ)": 2.93, "r²SCAN-D4": 2.87, "B2GP-PLYP-D3(BJ)": 3.13, "CCSD(T)": 3.01}, "agreement": "They agree on its sign, and span 0.26 eV (8% of ωB97M-V's).", "of_which_eV": {"zero-point": -0.22, "spin–orbit": 0.0}}, {"ion pair": "e⁻ + AlH(NH2)2 → Al(NH2)2⁺ + H⁻ + e⁻", "eV": {"ωB97M-V": 9.53, "PBE0-D3(BJ)": 9.64, "r²SCAN-D4": 9.63, "B2GP-PLYP-D3(BJ)": 9.74, "CCSD(T)": 9.66}, "agreement": "They agree on its sign, and span 0.21 eV (2% of ωB97M-V's).", "of_which_eV": {"zero-point": -0.19, "spin–orbit": 0.0}}]}, {"parts": [{"species": "AlH(NH2)", "name": "amidohydridoaluminium", "spins": {"AlH(NH2)": "doublet", "AlH(NH2)⁺": "singlet", "AlH(NH2)⁻": "singlet"}, "in_ωB97M-V_eV": {"adiabatic ionisation energy": 6.71, "adiabatic electron affinity": 1.02}}, {"species": "NH2", "name": "amino radical", "spins": {"NH2": "doublet", "NH2⁺": "triplet", "NH2⁻": "singlet"}, "in_ωB97M-V_eV": {"adiabatic ionisation energy": 11.11, "adiabatic electron affinity": 0.67}}], "thresholds": [{"bond dissociation energy at 0 K": "AlH(NH2)2 → AlH(NH2) + NH2", "eV": {"ωB97M-V": 4.69, "PBE0-D3(BJ)": 4.39, "r²SCAN-D4": 4.33, "B2GP-PLYP-D3(BJ)": 4.57, "CCSD(T)": 4.61}, "agreement": "They agree on its sign, and span 0.36 eV (8% of ωB97M-V's).", "of_which_eV": {"zero-point": -0.22, "spin–orbit": 0.0}}, {"dissociative ionisation": "e⁻ + AlH(NH2)2 → AlH(NH2)⁺ + NH2 + 2 e⁻", "eV": {"ωB97M-V": 11.39, "PBE0-D3(BJ)": 11.34, "r²SCAN-D4": 11.35, "B2GP-PLYP-D3(BJ)": 11.39, "CCSD(T)": 11.47}, "agreement": "They agree on its sign, and span 0.13 eV (1% of ωB97M-V's).", "of_which_eV": {"zero-point": -0.2, "spin–orbit": 0.0}, "dissociation_energy_of_AlH(NH2)2⁺_into_these_in_ωB97M-V_eV": 2.2}, {"dissociative ionisation": "e⁻ + AlH(NH2)2 → AlH(NH2) + NH2⁺ + 2 e⁻", "eV": {"ωB97M-V": 15.79, "PBE0-D3(BJ)": 15.48, "r²SCAN-D4": 15.42, "B2GP-PLYP-D3(BJ)": 15.65, "CCSD(T)": 15.74}, "agreement": "They agree on its sign, and span 0.37 eV (2% of ωB97M-V's).", "of_which_eV": {"zero-point": -0.28, "spin–orbit": 0.0}, "dissociation_energy_of_AlH(NH2)2⁺_into_these_in_ωB97M-V_eV": 6.6}, {"dissociative attachment": "e⁻ + AlH(NH2)2 → AlH(NH2)⁻ + NH2", "eV": {"ωB97M-V": 3.67, "PBE0-D3(BJ)": 3.52, "r²SCAN-D4": 3.54, "B2GP-PLYP-D3(BJ)": 3.72, "CCSD(T)": 3.61}, "agreement": "They agree on its sign, and span 0.20 eV (5% of ωB97M-V's).", "of_which_eV": {"zero-point": -0.25, "spin–orbit": 0.0}}, {"dissociative attachment": "e⁻ + AlH(NH2)2 → AlH(NH2) + NH2⁻", "eV": {"ωB97M-V": 4.02, "PBE0-D3(BJ)": 3.85, "r²SCAN-D4": 3.8, "B2GP-PLYP-D3(BJ)": 3.92, "CCSD(T)": 3.89}, "agreement": "They agree on its sign, and span 0.22 eV (5% of ωB97M-V's).", "of_which_eV": {"zero-point": -0.23, "spin–orbit": 0.0}}, {"ion pair": "e⁻ + AlH(NH2)2 → AlH(NH2)⁺ + NH2⁻ + e⁻", "eV": {"ωB97M-V": 10.72, "PBE0-D3(BJ)": 10.8, "r²SCAN-D4": 10.82, "B2GP-PLYP-D3(BJ)": 10.74, "CCSD(T)": 10.75}, "agreement": "They agree on its sign, and span 0.10 eV (1% of ωB97M-V's).", "of_which_eV": {"zero-point": -0.21, "spin–orbit": 0.0}}]}], "notes": ["In ωB97M-V the lowest dissociative ionisation here is e⁻ + AlH(NH2)2 → Al(NH2)2⁺ + H + 2 e⁻, at 10.30 eV. It's the lowest in the other methods too.", "In ωB97M-V the lowest dissociative attachment here is e⁻ + AlH(NH2)2 → Al(NH2)2⁻ + H, at 2.70 eV. It's the lowest in the other methods too."]}, "structures": [{"species": "AlH(NH2)2", "spin": "singlet", "starts_relaxed": {"by the learned potential": 32, "by DFT": 3}, "in_ωB97X-D3(BJ)": {"parts": [{"part": "Al", "count": 1, "Hirshfeld_charge_e": 0.54}, {"part": "H", "count": 1, "distances_Å": {"Al–H": 1.578}, "Hirshfeld_charge_e": -0.16}, {"part": "NH2", "count": 2, "distances_Å": {"Al–N": 1.773}, "Hirshfeld_charge_e": -0.19}], "angles_degrees": {"H–Al–N": [120], "N–Al–N": [120]}, "zero_point_energy_eV": 1.582, "harmonic_wavenumbers_cm⁻¹": "204 278 361 367 390 519 547 681 726 779 888 1575 1584 1966 3621 3622 3706 3706", "atoms_Å": "Al 0.000 0.000 0.000; H -0.284 -1.354 -0.759; N 1.458 0.935 -0.378; H 1.732 1.807 0.044; H 2.139 0.654 -1.065; N -1.138 0.579 1.230; H -1.051 1.423 1.772; H -1.981 0.090 1.485"}}, {"species": "AlH(NH2)2⁺", "spin": "doublet", "⟨S²⟩_in_ωB97M-V": 0.76, "starts_relaxed": {"by the learned potential": 26, "by DFT": 7}, "in_ωB97X-D3(BJ)": {"parts": [{"part": "Al", "count": 1, "Hirshfeld_charge_e": 0.74, "Hirshfeld_spin": 0.02}, {"part": "H", "count": 1, "distances_Å": {"Al–H": 1.548}, "Hirshfeld_charge_e": -0.09, "Hirshfeld_spin": 0.0}, {"part": "NH2", "count": 1, "distances_Å": {"Al–N": 1.744}, "Hirshfeld_charge_e": -0.03, "Hirshfeld_spin": 0.12}, {"part": "NH2", "count": 1, "distances_Å": {"Al–N": 1.942}, "Hirshfeld_charge_e": 0.39, "Hirshfeld_spin": 0.87}], "angles_degrees": {"H–Al–N": [116, 140], "N–Al–N": [104]}, "zero_point_energy_eV": 1.557, "harmonic_wavenumbers_cm⁻¹": "150 172 306 436 480 511 591 671 714 722 852 1561 1597 2103 3458 3547 3583 3663", "atoms_Å": "Al 0.000 0.000 0.000; H -0.477 -1.370 -0.538; N 1.326 1.121 -0.162; H 2.125 0.975 -0.767; H 1.432 2.006 0.315; N -1.182 0.857 1.281; H -0.997 1.762 1.719; H -2.073 0.483 1.616"}}], "run_times": ["search over shapes, conformers and spins, with the learned potential OrbMol-v2 (8 atoms): 20 s on 4 vCPUs (Intel Xeon).", "ωB97X-D3(BJ) relaxations of a neutral species, with its vibrations, and its single points in four functionals and with spin–orbit coupling, and its ions at that structure, its Hartree–Fock orbitals and its dipole in small fields, in PySCF, 5 runs (1 to 8 atoms): 6 to 206 s each on 4 vCPUs (AMD EPYC, Intel Xeon).", "CCSD(T) in a quadruple-zeta basis, in PySCF, 14 runs (1 to 8 atoms): 4 to 95 s each on 4 vCPUs (AMD EPYC, Intel Xeon).", "search over the ions' shapes, conformers and spins, with the learned potential OrbMol-v2, 4 runs (3 to 8 atoms): 16 to 45 s each on 4 vCPUs (AMD EPYC, Intel Xeon).", "ωB97X-D3(BJ) relaxations of a cation, with its vibrations, and its single points in four functionals and with spin–orbit coupling, in PySCF, 5 runs (1 to 8 atoms): 4 to 243 s each on 4 vCPUs (AMD EPYC, Intel Xeon).", "ωB97X-D3(BJ) relaxations of an anion, in PySCF (8 atoms): 191 s on 4 vCPUs (AMD EPYC).", "ωB97X-D3(BJ) relaxations of an anion, with its vibrations, and its single points in four functionals and with spin–orbit coupling, in PySCF, 4 runs (1 to 7 atoms): 4 to 221 s each on 4 vCPUs (AMD EPYC)."]}